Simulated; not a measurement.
{"formula": "Tl2Po3", "space_group": "C2/c", "property": "orbital make-up of the electronic states", "method": {"name": "r²SCAN+rVV10, with Löwdin's projections of the states", "program": "our DFT code", "known_error": "In our tests on 61 crystals, our DFT code and VASP agreed within 0.05 eV on a centre and 1 point on a share nine times in ten, but another choice of orbitals often changes a share by 10 to 60% of itself, and typically moves a centre by 0.1 eV, or by 0.3 for an early metal's d and 0.7 for a metal's p."}, "notes": ["Our DFT code projects the states on free atoms' orbitals, made orthogonal by Löwdin's method, and our own script averages over energy, so counts and shares are approximate.", "A shell's centre is the mean energy of the middle 80% of its filled states, over all its element's atoms, and its marks are the means around their 10% and 90% points. Its count includes its share of the bonds, so a formally empty shell has one too.", "Energies are from the valence-band top, and states are counted down to −17 eV. A shell may have gaps between its marks, so its centre is a mean and needn't be a level. Weight in a distant band can pull a mark far out, and the centre too.", "The shares of the highest filled and the lowest empty state are means over any states that are degenerate with them. Those within 0.3 eV can differ, since a flatter band nearby can outweigh that state.", "The rest of the states lies in shells that aren't named, such as most elements' outer s, or in no orbital, as between the atoms.", "These states are calculated without spin–orbit coupling, which would split Po 6p and Tl 6p, and could mix or swap the make-up of the band edges.", "The remaining notes are on the crystal's structure and ground state.", "Nearly all the compounds of Po from which the hull is built are copies of like elements' compounds, so a missing competing phase is likelier than usual.", "Without spin–orbit coupling, the gap in r²SCAN+rVV10 of a compound of Pb, Bi or Po can be far wider than the real one, as it is in PbTe and Bi₂Te₃.", "With spin–orbit coupling a gap in r²SCAN+rVV10 is usually too narrow, so it needn't be nearer the real one than the gap without."], "structure": {"cell": {"a": 13.592, "b": 6.591, "c": 8.28, "beta": 105.2}, "sites": [["Tl", "8f", 0.1061, 0.1464, 0.439], ["Po", "4e", 0, 0.6402, 0.25], ["Po", "8f", 0.1791, 0.3647, 0.0843]], "relaxed_in": "r²SCAN+rVV10", "starting_structure": "a guess, made by putting other elements into another crystal's structure, with its cell estimated from like compounds, by learned potentials and a fit to DFT's volumes"}, "values": {"filled_shells": {"Tl 6s": {"electrons_per_atom": 1.9, "centre_eV": -5.46, "lower_mark_eV": -6.9, "upper_mark_eV": -1.7}, "Tl 6p": {"electrons_per_atom": 1.2, "centre_eV": -3.86, "lower_mark_eV": -12.9, "upper_mark_eV": -1.1}, "Po 6p": {"electrons_per_atom": 4.0, "centre_eV": -2.38, "lower_mark_eV": -5.3, "upper_mark_eV": -0.7}}, "shares_within_0.3_eV_of_the_valence_band_top_percent": {"Po 6p": 87, "Tl 6p": 5, "Tl 6s": 4, "the rest": 3}, "shares_within_0.3_eV_of_the_conduction_band_bottom_percent": {"Tl 6p": 55, "Po 6p": 36, "Tl 6s": 2, "the rest": 7}, "shares_of_the_highest_filled_state_percent": {"Po 6p": 86, "Tl 6s": 7, "Tl 6p": 4, "the rest": 3}, "shares_of_the_lowest_empty_state_percent": {"Tl 6p": 67, "Po 6p": 26, "Tl 6s": 1, "the rest": 7}}, "ground_state": {"method": "r²SCAN+rVV10", "program": "our DFT code", "energy_above_hull_meV_per_atom": 8, "magnetic_order": "none"}, "notes_on_the_results": {"notes": ["The remaining notes are on the crystal's structure and ground state.", "Spin–orbit coupling takes the ground state's density of states at the Fermi level from 0.00 to 0.02 per eV per atom."]}, "run_times": {"this_property": ["Our DFT code, r²SCAN+rVV10 single point with density of states (10 atoms, 100 k-points, 700-point k-mesh for the density of states): 1.8 min on 16 vCPUs (Intel Xeon)."]}}